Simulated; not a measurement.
{"formula": "LaTe", "space_group": "Fm-3m", "property": "the elastic constants, and the bulk, shear and Young's moduli, in a hybrid", "method": {"name": "small strains in a hybrid, starting from the crystal as relaxed in r²SCANh", "program": "dft", "run_in": "r²SCANh", "as_run": ["The DFT code strained the relaxed crystal in r²SCANh. Its stresses are corrected for a coarse k-mesh by runs of r²SCAN. r²SCAN has next to no gap there, so that correction is rough. With unscreened exchange a metal's shear constants may be further off."], "in_general": "The crystal is strained slightly along each independent direction, in the hybrid that relaxed it and its own magnetic order. Each cell's atoms are relaxed on a coarse k-mesh, and r²SCAN's change of stress on a fine one corrects for that, except in a magnetic or correlated insulator, or where a strain nearly closes r²SCAN's gap. The moduli are Hill's means at 0 K. The DFT code relaxes the crystal and each strained cell's atoms, and gives the stresses. Our own scripts combine them and fit the constants.", "caveats": ["Those differ slightly, which adds to the error of any difference between the runs, and can by itself fail a check."]}, "caution": "Some of these results are doubtful; see the notes after them.", "values": {"bulk_modulus_in_GPa": 60, "shear_modulus_in_GPa": 23, "Young's_modulus_in_GPa": 62}, "structure": {"cell": {"a": 6.482}, "sites": [["La", "4a", 0, 0, 0], ["Te", "4b", 0.5, 0.5, 0.5]], "relaxed_in": "r²SCANh", "starting_structure": "a measured one from the Crystallography Open Database"}, "notes_on_the_results": {"notes": ["The DFT code strained the relaxed crystal in r²SCANh. Its stresses are corrected for a coarse k-mesh by runs of r²SCAN. r²SCAN has next to no gap there, so that correction is rough. With unscreened exchange a metal's shear constants may be further off.", "Elastic constants in GPa (atoms relaxed under strains of about 2%): C₁₁ = 150, C₁₂ = 15.5, C₄₄ = 9.2.", "A polycrystal, by Hill's mean: bulk modulus 60.3 GPa, shear modulus 23.3 GPa, Young's modulus 61.8 GPa, Poisson's ratio 0.33. The crystal is so anisotropic that the mean is only a rough guide, since Reuss's and Voigt's bounds put the shear modulus between 14.1 and 32.4 GPa.", "With 1,000 k-points on the coarse mesh in place of 729, the bulk and shear moduli are 60.2 and 22.3 GPa, and single strains' stiffnesses move by up to 8%.", "Held at the hybrid's lattice and not its own, and with its atoms relaxed, r²SCAN gives a bulk modulus of 59.7 GPa and a shear modulus of 23.5 GPa."], "on_the_method": {"caveats": ["With 1,000 k-points on the coarse mesh in place of 729, the bulk and shear moduli are 60.2 and 22.3 GPa, and single strains' stiffnesses move by up to 8%."]}}, "run_times": {"this_calculation": ["r²SCAN relaxation in a fixed cell for the elastic constants (2 atoms, 18×18×18 k-mesh, 1 step): 8 s on 4 vCPUs (Intel Xeon).", "r²SCAN relaxation in a fixed cell for the elastic constants, 2 runs (2 atoms, 18×18×18 k-mesh, 1 step): 9 to 23 s each on 16 vCPUs.", "r²SCANh relaxation in a fixed cell for the elastic constants, 2 runs (2 atoms, 9×9×9 k-mesh, 1 step): 68 to 72 s each on 16 vCPUs (AMD EPYC).", "r²SCAN single point for the elastic constants, 4 runs (2 atoms): from 7 s (9×9×9 k-mesh) to 8 s (10×10×10 k-mesh) on 4 vCPUs (Intel Xeon), summing to 30 s.", "r²SCAN single point for the elastic constants, 2 runs (2 atoms, 18×18×18 k-mesh): 27 s each on 4 vCPUs (Intel Xeon).", "r²SCANh single point for the elastic constants, 2 runs (2 atoms, 10×10×10 k-mesh): 79 s to 2.5 min each on 16 vCPUs (Intel Xeon).", "Together these used 1.9 vCPU-hours."]}}